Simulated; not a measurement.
{"formula": "La4Ag2InGa", "space_group": "R-3m", "property": "magnetic ground state among collinear orders", "method": {"name": "r²SCAN", "program": "dft", "known_error": "On metals with no moment on V to Ni or in an f shell in our tests, it told rightly whether a magnet has a net moment or is an antiferromagnet in 4 of 7, gave moments to 7 of 18 that have no magnetic order, and made weak magnets' moments several times too large. Its competing phases and elements may have used any of our builds. Put on one zero, their energies agreed within 0.13 meV per atom in nine of ten, but about one magnetic run in fifty ended in another state."}, "notes": ["The moments are spins alone, and a site's is that within a sphere whose radius is about 0.4 of its atom's shortest bond.", "A label such as La1 counts that element's sites, in the structure's order.", "The polarisation is averaged over about 0.1 eV."], "caution": "Some of these results are doubtful; see the notes after them.", "values": {"magnetic_order": "ferromagnetic", "kind_of_order_is_decided_in_this_method": false, "net_moment_μB_per_formula_unit": 0.64, "magnetisation_T": 0.033, "site_moments_μB": {"La1": 0.11, "La2": 0.05}, "spin_polarisation_at_fermi_level_percent": 34, "list_of_orders": [{"order": "parallel spins", "energy_meV_per_magnetic_atom": 0}, {"order": "no moments", "energy_meV_per_magnetic_atom": 4.0}]}, "structure": {"cell": {"a": 5.448, "c": 26.677}, "sites": [["La", "6c", 0, 0, 0.1308], ["La", "6c", 0, 0, 0.3806], ["Ag", "6c", 0, 0, 0.2579], ["In", "3a", 0, 0, 0], ["Ga", "3b", 0, 0, 0.5]], "relaxed_in": "r²SCAN", "starting_structure": "a calculated one from the Alexandria database"}, "ground_state": {"method": "r²SCAN", "program": "dft", "energy_above_hull_meV_per_atom": 15}, "notes_on_the_results": {"notes": ["By their coarse meshes of k-points, the list's energies can be several meV off.", "The magnetic order is undecided, since a rougher run with opposed spins, which are slight within the atomic spheres, ended near or below parallel spins and wasn't followed up. The values are for the lowest of the other states. DFT often gives a metal weak moments that the real one lacks, so this one's may not be real.", "No state is clearly lower than this one, of those found from seven collinear starts. The list's distances and energies, per magnetic atom, are from rougher runs with fewer k-points, on the structure relaxed from parallel spins. With the full k-points, and relaxed only where that promised a gain, the best other state lies 4.8 meV per magnetic atom higher. One rougher run, whose opposed spins are slight within the atomic spheres, ended 1.5 meV per magnetic atom below parallel spins, and isn't counted among the other states. So parallel spins may lead by less or not at all. The atoms that count as magnetic here are half of the La."]}}